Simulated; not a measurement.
{"formula": "LaTaO4", "space_group": "P2_1/c", "property": "barrier to an ion's migration", "of": {"ion": "O", "charge": -2, "mechanism": "vacancy", "path": "the easiest"}, "method": {"name": "HSE06 in a supercell, on paths from nudged elastic bands in the learned potential PET-OMat", "program": "The DFT code, with UPET 0.3.1 and ASE 3.30 for the paths", "known_error": "In our tests on 21 barriers of charged defects in insulators, nearly all of them vacancies, HSE06 missed the measured one by 0.16 eV on average and was too low in 17, where r²SCAN missed by 0.13 eV."}, "notes": ["The barrier is the least energy, above the lowest form of one isolated vacancy, at which the hops that were found join into an endless path. The energy to make the vacancy, its binding to other defects, and zero-point motion are left out.", "The potential's own figures and the hops' lengths come from structures that the learned potential PET-OMat relaxed and DFT didn't. The potential was trained on PBE, and has no notion of charge.", "HSE06 samples the supercell's whole zone with one special k-point.", "DFT starts each form from the potential's structure, and can relax it into another, so two forms with one energy in DFT may have become the same.", "Within one search, any second potential only recalculates the energies, with no atom moved, and its figures aren't given here.", "An element's sites are numbered in the order in which the structure lists them.", "The search follows a limited number of forms and hops, and can miss a lower path.", "Fixed settings of the search for hops, unless a run says otherwise: BFGS relaxes the defect's forms to 0.015 eV/Å or for 150 steps, whichever comes first. Each hop is first relaxed halfway along, in up to 5 of the roomiest ways past the atoms in between. Only hops that may bear on a barrier, and a few more, get a band, by one of those ways. Another way gets one only if its middle lies below that band's top, so a lower way can be missed. A band starts with 5 to 9 images between its ends, and has springs of 1 eV/Å² and the improved tangent. FIRE moves it to 0.3 eV/Å or for 25 steps, and then, with its top image climbing and looser limits for the others, to 0.04 eV/Å or for 80 steps. A band that passes a resting place is split there. A top image that hasn't settled is then moved on its own, by BFGS. A hop is given up if its ends relax to other places, if over 0.12 eV/Å is left on its top image, or if an atom jumps over 2.2 Å between images. In a larger cell BFGS relaxes each form and saddle to 0.01 eV/Å or for 110 steps, with a saddle kept from moving along its band. Any band still running 120 minutes into the search is stopped, and so is any relaxation at 180 minutes.", "Fixed settings of DFT's correction of a hop: it takes up to 10 quasi-Newton steps, which start from the potential's force constants and move no atom over 0.2 Å. They end once the next is predicted to change the energy by under 0.02 eV, or 0.06 after the last that is allowed, and that change is added. A saddle whose first forces reach 0.15 eV/Å (rms) is also tested by a step off it, if any step is left. HSE06 takes its own such steps after the semilocal functional's, from that one's geometry and force constants wherever it has settled the cell.", "The values leave out spin–orbit coupling.", "The remaining notes are on the crystal's structure and ground state.", "In a wide-gap oxide of Ti, V, Nb, Ta, Mo or W, the gap in r²SCAN is typically 0 to 15% below the measured edge of absorption, by our tests."], "caution": "Some of these results are doubtful; see the notes after them.", "values": {"barrier_eV": 0.43, "path_crosses_the_crystal": "along b", "hops_calculated_in_DFT": [{"between": "O2 and the split form on O2/O4", "length_Å": 1.24, "saddle_above_the_lowest_form_eV": 0.23}, {"between": "O1 and the split form on O2/O4", "atoms_move_by_Å": [2.58, 1.93], "saddle_above_the_lowest_form_eV": 0.38}, {"between": "O1 and O2", "length_Å": 2.68, "saddle_above_the_lowest_form_eV": 0.43}], "energy_above_the_lowest_form_eV": {"O1": 0.0, "O2": 0.18, "the split form on O2/O4": 0.23, "O3": 0.25, "O4": 0.51}, "neighbours_of_the_moving_ion": {"at_the_limiting_saddle": "1 Ta at 1.83 Å and 1 La at 2.37 Å", "nearest_other_atom_there": "O at 2.65 Å", "nearest_Ta_there_had_they_not_moved": "1.66 Å", "nearest_Ta_when_it_is_on_its_lattice_site": "1 at 1.92 Å"}, "by_the_learned_potential_alone": {"barrier_without_size_correction_eV": 0.49, "energies_along_the_limiting_hop_without_size_correction_eV": [0.0, 0.09, 0.33, 0.49, 0.4, 0.21, 0.07], "limiting_hop_bows_by_Å": 0.2}}, "structure": {"cell": {"a": 7.67, "b": 5.576, "c": 7.822, "beta": 101.4}, "sites": [["La", "4e", 0.1552, 0.2275, 0.4027], ["Ta", "4e", 0.3329, 0.7344, 0.197], ["O", "4e", 0.1183, 0.5171, 0.1686], ["O", "4e", 0.1649, -0.01, 0.1368], ["O", "4e", 0.332, 0.6662, 0.9479], ["O", "4e", 0.4474, 0.083, 0.7894]], "relaxed_in": "r²SCAN", "starting_structure": "a measured one from the Crystallography Open Database"}, "ground_state": {"method": "r²SCAN", "program": "dft", "energy_above_hull_meV_per_atom": 0, "magnetic_order": "none"}, "notes_on_the_results": {"notes": ["The supercell has 48 atoms and repeats every 9.5 Å, with the crystal's lattice held. The vacancy is made by removing O²⁻, against a uniform background charge, so no polaron goes with it. The lattice is r²SCAN's, and HSE06's own could give another barrier. PET-MAD was tried first, but didn't reach the saddle of a hop that might decide the barrier. The potential has no notion of charge, so its own energies may be those of another charge.", "As the potential relaxes it in this supercell, without DFT, the vacancy is lowest at O1. It is 0.06 eV higher at O2; 0.25 eV higher at O3; 0.26 eV higher at O4; and 0.29 eV higher when split, with one O between two empty sites, O2 and O4, that lie 2.94 Å apart (that O has 2 Ta at 1.98 to 2.05 Å and 2 La at 2.93 to 3.01 Å).", "The barrier isn't corrected for the strain between the defect and its periodic copies, which is often worth 0.1 eV. The potential's correction, from a cell of 288 atoms (16.4 Å), wasn't applied, since the potential misses HSE06's energy for a form or saddle here by over 0.2 eV. By a sum over point charges, the charge's interaction with its copies makes the barrier too high by about 0.6 eV divided by the static permittivity, which wasn't calculated.", "For comparison, r²SCAN by the DFT code puts the limiting saddle 0.46 eV above the same form of the vacancy, in the same supercell, where HSE06 has 0.43.", "On the vacancy as r²SCAN had relaxed it, HSE06 found forces of 0.09 eV/Å (rms), and took 1 step, which moved atoms by up to 0.03 Å. On the saddle as r²SCAN had relaxed it, HSE06 found forces of 0.16 eV/Å (rms), and took 1 step, which moved atoms by up to 0.07 Å.", "Of 48 candidate hops, the potential has a finished band for 30. With no correction for the cell's size, it has the limiting hop's top at 0.49 eV. The lowest hops that this calculation left to the potential are one from the split form on O2/O4 to O4, of 1.93 Å, with its top at 0.49 eV; one from O1 to O4, of 2.58 Å, at 0.64 eV; one from O2 to O3, of 2.80 Å, at 0.71 eV. Those with no finished band include one from the split form on O2/O4 to O4, in which 2 atoms move, by 3.36 and 1.93 Å, whose roughly relaxed middle lies at 1.59 eV.", "HSE06's barrier was sought only for the easiest path. In the semilocal functional, the easiest path takes 0.46 eV, and joining hops into one network in all three directions takes 0.99 eV, by a calculation that rests partly on structures which only the potential relaxed."]}, "run_times": {"this_property": ["HSE06 single point, 18 runs: from 19 s to 28 s (both of those: 47 atoms, 1 k-point, charged cell) on 16 vCPUs (AMD EPYC), summing to 7.0 min.", "r²SCAN single point, 33 runs: from 8 s (24 atoms, 12 k-points) to 16 s (47 atoms, 1 k-point, charged cell) on 4 vCPUs (AMD EPYC), summing to 6.4 min.", "The learned potential PET-MAD, relaxations and nudged elastic bands for a vacancy's hops, then single points of the smaller cell in PET-OMat (47 atoms, at least 23 paths, minima and saddles relaxed again with 287 atoms): 76 min on 16 vCPUs (AMD EPYC).", "The learned potential PET-OMat, relaxations and nudged elastic bands for a vacancy's hops, then single points of the smaller cell in PET-MAD (47 atoms, at least 30 paths, minima and saddles relaxed again with 287 atoms): 23 min on 16 vCPUs (AMD EPYC).", "The learned potential PET-OMat, finite-difference Hessian to precondition DFT's steps, 8 runs (47 atoms): 26 to 33 s each on 4 vCPUs (AMD EPYC), summing to 4.0 min.", "Together these used 29 vCPU-hours."]}}